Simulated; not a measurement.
{"formula": "NbSe2", "space_group": "P6_3/mmc", "property": "lattice thermal conductivity", "of": {"temperature_K": 300}, "method": {"name": "harmonic phonons by finite displacements in r²SCAN+rVV10", "program": "Our DFT code for the forces and phonopy 4.13 for the interpolation, with our own scripts for the force constants and sums", "known_error": "In our tests of r²SCAN, 11 of 136 crystals with a measured structure had an imaginary mode, and in 7 crystals whose lowest mode was at 20i to 73i cm⁻¹, VASP's lay within 9 cm⁻¹ of it."}, "notes": ["The electrons are smeared by 0.15 eV, which weakens any anomaly that comes from the Fermi surface.", "The modes are counted in a larger cell than the crystal's primitive one, and each wave holds several of the crystal's own. So Γ, the zone's boundary and a wave that doubles the cell are here the larger cell's, and no frequency counts as the crystal's value at one of those.", "The k-points can move a metal's low modes far: in our tests a denser mesh raised one by half in one metal, and made a large imaginary one real in another.", "The spectrum is that of this magnetic state, and weak moments that the real metal lacks could hide an instability.", "Wavevectors q are in the reciprocal axes of the conventional cell.", "The remaining notes are on the crystal's structure and ground state.", "r²SCAN+rVV10 can give a metal moments that are too large, or that the real one lacks, and can choose the wrong order."], "caution": "Some of these results are doubtful; see the notes after them.", "values": {"conductivity_W_per_m_K": null}, "structure": {"cell": {"a": 3.481, "c": 25.187}, "sites": [["Nb", "2a", 0, 0, 0], ["Nb", "2b", 0, 0, 0.25], ["Se", "4f", "1/3", "2/3", 0.0655], ["Se", "4f", "1/3", "2/3", 0.6842]], "relaxed_in": "r²SCAN+rVV10", "starting_structure": "a calculated one from the Materials Project"}, "ground_state": {"method": "r²SCAN+rVV10", "program": "our DFT code", "energy_above_hull_meV_per_atom": 21, "magnetic_order": "antiferromagnetic"}, "notes_on_the_results": {"notes": ["No conductivity was calculated, since the Boltzmann equation needs every phonon to be real.", "The imaginary modes weren't calculated again with more k-points, although too few can make one where the bands are steep.", "There are imaginary modes at 4 of the 8 wavevectors that were calculated. The lowest calculated mode is 83i cm⁻¹ at q = (1/4, 0, 1/2). It has 79% of its kinetic energy on Nb and 21% on Se, and moves the atoms mostly perpendicular to c. Nb moves furthest. So in r²SCAN the crystal would distort at 0 K, but that functional can invent such a mode in a magnetic metal. In our test it gave a stable ferromagnet (hcp Co) a mode of about 250i cm⁻¹ in two codes, where PBEsol has a real one at 266 cm⁻¹.", "The remaining notes are on the crystal's structure and ground state.", "The crystal lies 21 meV per atom above another structure of this formula, a measured one (COD 1539310) in space group P6_3/mmc too but with its atoms arranged differently.", "In its magnetic order, a distortion shifts atoms by up to 0.01 Å, which is averaged out in the structure that is given."]}, "run_times": {"this_property": ["Our DFT code, r²SCAN+rVV10 single point, 37 runs (48 atoms, 64 k-points, spin-polarised): 2.4 to 22 min each on 16 vCPUs, summing to 3.0 h.", "Our DFT code, r²SCAN+rVV10 single point, 62 runs (96 atoms, 32 k-points, spin-polarised): 3.4 to 16 min each on 32 vCPUs (AMD EPYC), summing to 7.4 h.", "phonopy, phonon spectrum and thermal properties from given force constants (24 atoms): 2 s on 4 vCPUs (Intel Xeon).", "phonopy, phonon density of states from given force constants (24 atoms): 2 s on 4 vCPUs (Intel Xeon).", "Together these used 284 vCPU-hours."]}}